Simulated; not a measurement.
{"step": "HI* → H* + I*", "covered_by": "(MeCp)*, 3 in the cell, or 1.9 a nm²", "abbreviations": {"MeCp": "methylcyclopentadienyl, C6H7"}, "face": "Ir(111)", "about": "Part of a network of reactions for the thermal atomic layer deposition of Ir on itself. The slab was cut from the crystal at rev-vdW-DF2's lattice (a = 3.859 Å), and is 11.1 Å thick, with its lowest 67% of atoms held. In rev-vdW-DF2's tests of this slab with Cl, CO and an adatom, a finer k-mesh than the energies' moved an energy of adsorption by up to 0.02 eV (1.0%), a wider cell (where the site was the same) by 0.05 eV (2.3%), and more held layers by 0.06 eV (2.9%), where the percentages are of those energies' mean size.", "method": "Plane-wave PAW DFT in our DFT code. rev-vdW-DF2 made the structures and vibrations, from starts that learned potentials proposed, and r²SCAN+rVV10, optB88-vdW and RPBE are single points on those structures. optB88-vdW is close kin to rev-vdW-DF2, so their agreement shows little. RPBE has no dispersion, so it binds large fragments too weakly, to the slab and to each other. A star marks what is adsorbed. Energies are electronic, with no zero-point energy unless they say so. PET-MAD ran with D3 dispersion. The slab is Ir150, with its lowest 100 atoms held, in a cell of 1.61 nm² by 27.5 Å, with a dipole correction. Its k-mesh is 2×2 shifted for structures and 3×3 shifted for energies, which are extrapolated from a Gaussian smearing of 0.2 eV. Each energy had a search for lower electronic states. rev-vdW-DF2's also tested for a magnet, and the other methods have spin only where it found one. In a bond or a structure the slab's atoms are marked (s) and the layer's (l), and z is from the slab's highest atom under the layer alone. Atoms count as bonded within 1.22 times the sum of their covalent radii plus 0.1 Å, and hollows of different stacking aren't told apart. Wavenumbers are with the slab held still, so by the reduced mass the stretch of a bond to one of its atoms is too low, by up to about half where that atom is much the lighter. The layer is held still too, so the stretch of a heavy atom's bond to one of its light atoms can be several times too low. The layer's copies are spectators, and whatever the equation names is added to them. Every structure has that same count, which stay whole on the slab but are arranged anew, and its energy is taken against the layer alone, as its own search arranged it, which needn't be the lowest way. What is added can squeeze the spectators into the rest of a small cell, which can cost more than on a wide face at this coverage. Only a metal atom that is added, bare or in a complex, may bond to spectators, and not if one of its ligands is their like. Any other bond to one counts as another species, and so as another step. Whether such a layer would form, or last at a process's temperature, isn't tested here. Each reactant and product is at its lowest found, in a cell of its own with the whole layer.", "the_layer_alone_in_rev-vdW-DF2": {"copies_by_their_bonds": {"C to 1 Ir (×5)": 3}}, "search": "The learned potential PET-MAD began 18 scans and 40 guesses with the bonds half made, tried tops in 80 further arrangements of the spectators, and refined the lowest. DFT tried 2 of its lowest paths, and a lower one may exist. Moves between sites, of the spectators too, are taken to be faster than the step.", "known_errors": ["Against 15 barriers of small molecules on Ru, Rh, Ir and NiAl, derived from measurements (three are those of functionals that match molecular beams, one of them RPBE), the mean absolute error was 0.41 eV (46% of the mean size) in rev-vdW-DF2, 0.50 (55%) in r²SCAN+rVV10, 0.35 (39%) in optB88-vdW and 0.16 (18%) in RPBE. On average rev-vdW-DF2 put the 7 from the gas 0.56 eV (77%) too low, the 5 splittings on the surface 0.29 eV (31%) too low and the 3 recombinations 0.28 eV (22%) too high. In rev-vdW-DF2, 29 differences between them of over 0.2 eV (0.87 on average) were 58% off, and 86% had the right sign. So rev-vdW-DF2 missed our pass mark (0.2 eV and 25%, with differences under 50% off and 85% right in sign). RPBE met it. Trends between faces are barely tested. No measured case had a halogen, a precursor or a large ligand, or was on Mo or a silicide.", "That check is of clean faces. Among spectators only two values were checked, water's binding among O on Ru and CO's barrier to burning among O on Rh (with 0.44 of a layer, against the measured 0.5), and the mean absolute error was 0.18 eV (20% of the mean size) in rev-vdW-DF2, 0.33 (37%) in r²SCAN+rVV10, 0.18 (21%) in optB88-vdW and 0.27 (30%) in RPBE. These are too few for a pass.", "A lower arrangement may exist. A fragment that is no step's reactant has seldom had such a start.", "Of 161 random states and tops on covered faces, a search twice as long from another seed found one lower by over 0.1 eV for 29 (18%), by 1.12 eV at most, and only a higher one for 25. It found one for 1 of the 2 that had none.", "In 14 random cases with no spin in the narrower cells, VASP's r²SCAN+rVV10 gave the saddles' heights over their two ends within 0.008 eV of this program's on average (1.0% of their mean size), and 0.04 eV at worst."], "outcome": "The top is a saddle that was converged on DFT's forces, with a negative curvature along its mode. DFT relaxations from its two sides gave the structures before and after it. Those could stop at 0.05 eV/Å, so either may be a shelf and no true minimum. The saddle's mode hardly changes the reacting I–H distance, so it's mainly another motion, such as a turn, a slide or an approach to the slab.", "top_above_the_reactants_eV": {"covered": {"rev-vdW-DF2": 0.21, "r²SCAN+rVV10": 0.23, "optB88-vdW": 0.22, "RPBE": 0.19, "range": "0.04 eV, 19% of their mean size (0.02 eV without RPBE)"}}, "top_above_the_free_molecule_eV": {"covered": {"rev-vdW-DF2": -0.27, "r²SCAN+rVV10": -0.39, "optB88-vdW": -0.3, "RPBE": 0.56, "range": "0.95 eV, 250% of their mean size (0.12 eV without RPBE)", "signs": "differ, but only by RPBE's"}}, "top_above_the_products_eV": {"covered": {"rev-vdW-DF2": 1.96, "r²SCAN+rVV10": 2.2, "optB88-vdW": 1.9, "RPBE": 1.87, "range": "0.33 eV, 17% of their mean size (0.30 eV without RPBE)"}}, "reaction_energy_eV": {"covered": {"rev-vdW-DF2": -1.74, "r²SCAN+rVV10": -1.97, "optB88-vdW": -1.68, "RPBE": -1.67, "range": "0.30 eV, 17% of their mean size (0.29 eV without RPBE)", "signs": "agree"}, "clean": {"rev-vdW-DF2": -1.79, "r²SCAN+rVV10": -2.01, "optB88-vdW": -1.71, "RPBE": -1.63}}, "rates": {"about": "By transition-state theory, at kT/h over the highest in free energy of the top and the two sides, with no tunnelling, diffusion or count of equivalent paths. Where two fragments meet, a constant is per site, and is to be multiplied by both coverages. The adsorbate's atoms vibrate harmonically on a rigid slab, with imaginary modes and those under 50 cm⁻¹ raised to that, which understates the entropy of what is loosely bound. They leave out the layer's own vibrations and the entropy of its arrangements.", "°C": [200, 300, 400], "forward": {"rev-vdW-DF2_zero_point_change_to_the_top_eV": -0.02, "rev-vdW-DF2_prefactor_over_the_top_at_300_°C_per_s": "4.7e+12", "log10_rate_constant_per_s": {"rev-vdW-DF2": [10.6, 11.0, 11.3], "r²SCAN+rVV10": [10.4, 10.8, 11.1], "optB88-vdW": [10.5, 10.9, 11.2], "RPBE": [10.8, 11.2, 11.4], "range": [0.4, 0.4, 0.3], "range_without_RPBE": [0.2, 0.2, 0.2]}}, "backward": {"rev-vdW-DF2_zero_point_change_to_the_top_eV": -0.06, "rev-vdW-DF2_prefactor_over_the_top_at_300_°C_per_s": "2.1e+13", "log10_rate_constant_per_s": {"rev-vdW-DF2": [-6.9, -3.4, -0.8], "r²SCAN+rVV10": [-9.5, -5.5, -2.6], "optB88-vdW": [-6.4, -2.9, -0.4], "RPBE": [-6.0, -2.5, -0.1], "range": [3.5, 3.0, 2.5], "range_without_RPBE": [3.1, 2.6, 2.2]}}, "from_the_gas": {"about": "Of an ideal gas that is trapped at every collision, and then either leaves or takes this step, on 15 sites a nm². It assumes a free way to where the path begins, which may be a ready hole in the layer, so the real chance may be orders of magnitude lower.", "collisions_per_site_and_s_at_10_Pa": [7100.0, 6500.0, 6000.0], "log10_chance_per_collision_if_the_way_in_is_free": {"rev-vdW-DF2": [-0.1, -0.2, -0.3], "r²SCAN+rVV10": [0.0, 0.0, 0.0], "optB88-vdW": [0.0, -0.1, -0.2], "RPBE": [-8.2, -7.0, -6.2], "range": [8.2, 7.0, 6.2], "range_without_RPBE": [0.1, 0.2, 0.3]}}}, "in_rev-vdW-DF2": {"apart": {"HI*": "I to 1 Ir", "H*": "H to 1 Ir", "I*": "I to 3 Ir"}, "along_the_path": {"before": {"eV_against_the_top_on_the_structures_mesh": -0.14, "parting_I1–H2_Å": 1.69, "bonded": "I to 1 Ir"}, "top": {"eV_against_the_top_on_the_structures_mesh": 0.0, "parting_I1–H2_Å": 1.68, "bonded": "I to 1 Ir"}, "after": {"eV_against_the_top_on_the_structures_mesh": -1.79, "parting_I1–H2_Å": 3.29, "bonded": "I to 3 Ir; H to 1 Ir"}}, "at_the_top": {"bonds_to_the_slab_Å": {"I1–Ir(s)": [2.75]}, "own_bonds_Å": {"I1–H2": 1.68}, "bader_charge_e": 0.15, "bader_charges_e": {"I1": 0.19, "H2": -0.04}, "work_function_eV": {"the_layer_alone": 4.01, "with_it": 3.78}, "wavenumbers_cm-1": "391i 45 54 70 271 1785", "to_the_nearest_spectators_Å": ["H2–H(l) 2.22", "I1–H(l) 2.91", "I1–H(l) 3.20"], "structure_Å": "I1 0.00 0.00 2.57; H2 1.39 0.92 2.40; Ir(s) 0.19 -0.37 -0.14; H(l) 3.60 1.03 2.63; H(l) 1.68 -2.38 2.54; H(l) 0.86 3.08 2.42"}}, "notes": ["Some of the clean face's values are from a cell of another width.", "In RPBE the reactant lies above the free molecule at this structure, so barriers and rates from that state mean little there."], "doubts": ["The barrier to getting through the layer from the gas has no estimate here, and may be what limits this step.", "Some of these results are doubtful; see the notes after them."], "notes_on_the_results": {"doubts": ["In rev-vdW-DF2 2 of 4 starts of HI* on the clean face didn't stay as they were. The lowest of those became H* + I*, 1.78 eV below the given state, which may be short-lived."]}, "run_times": ["a search for a fragment's layers with the learned potential PET-MAD (241 atoms): 2,875 s on 16 vCPUs (AMD EPYC).", "anneals by molecular dynamics, and relaxations with a learned potential, and not DFT (189 atoms): 151 s on one shared H100.", "relaxations with a learned potential, and not DFT (189 atoms): 2 s on one shared H100.", "rev-vdW-DF2 relaxation of a slab in our DFT code, 5 runs (189 atoms): 233 to 504 s each on 16 vCPUs (AMD EPYC, Intel Xeon).", "a run of our DFT code that needed more memory, 3 runs (189 to 191 atoms): 253 to 425 s each on 16 vCPUs (AMD EPYC).", "rev-vdW-DF2 single point on a slab in our DFT code, with a search for lower electronic states, 3 runs (189 to 191 atoms): 839 to 1,118 s each on 32 vCPUs (AMD EPYC).", "a search for a fragment's poses with the learned potential PET-MAD (152 atoms): 255 s on 16 vCPUs (AMD EPYC).", "a search for a fragment's poses among spectators with the learned potential PET-MAD (191 atoms): 560 s on 16 vCPUs (AMD EPYC).", "a search for a step's saddles with the learned potential PET-MAD (191 atoms): 3,210 s on 16 vCPUs (AMD EPYC).", "rev-vdW-DF2 search for a saddle and its ends in our DFT code, with the learned potential PET-MAD choosing the steps (191 atoms): 1,573 s on 16 vCPUs (AMD EPYC).", "r²SCAN+rVV10 single point on a slab in our DFT code, with a search for lower electronic states, 2 runs (189 to 191 atoms): 792 to 1,205 s each on 16 vCPUs (AMD EPYC, Intel Xeon).", "optB88-vdW single point on a slab in our DFT code, with a search for lower electronic states, 2 runs (189 to 191 atoms): 238 to 341 s each on 16 vCPUs (AMD EPYC).", "RPBE single point on a slab in our DFT code, with a search for lower electronic states, 2 runs (189 to 191 atoms): 256 to 320 s each on 16 vCPUs (AMD EPYC).", "rev-vdW-DF2 single point on a slab in our DFT code, with a search for lower electronic states (189 atoms): 169 s on 16 vCPUs (AMD EPYC).", "rev-vdW-DF2 force constants of an adsorbate by finite differences in our DFT code (191 atoms): 701 s on 16 vCPUs (AMD EPYC)."]}